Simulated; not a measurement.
{"formula": "BiTeS", "space_group": "C2/m", "property": "relaxed structure and formation energy", "method": {"name": "r²SCAN+rVV10", "program": "dft", "known_error": "On compounds with a large volume per atom in our tests, it missed measured formation enthalpies by 0.06 eV per atom and volumes by 1.7% on average. Its competing phases and elements may have used one too. Put on one zero, their energies agreed within 0.13 meV per atom in nine of ten, but about one magnetic run in fifty ended in another state."}, "notes": ["DFT took every step of the relaxation. No distortion of lower symmetry was looked for, except any that an order of spins or orbitals brings, so the crystal may be unstable against one.", "The values with spin–orbit coupling rest on a further run, with no atom moved. All the others leave it out. In our tests on four compounds of Pb, formation energies lay 0.12 eV per atom below measured enthalpies on average without the coupling, and 0.03 below with it.", "The hull is built from a list of measured and predicted phases of these elements, in the same method. Most of those were relaxed by a learned potential and then loosely by DFT, which in a few left the potential's cell as it was.", "Without spin–orbit coupling, which lowers free atoms of Tl, Pb, Bi and Po, the cohesive energy is too high.", "The formation energy is relative to rhombohedral Bi, trigonal Te and orthorhombic S₈."], "caution": "Some of these results are doubtful; see the notes after them.", "structure": {"cell": {"a": 15.265, "b": 4.265, "c": 5.859, "beta": 107.04}, "sites": [["Bi", "4i", 0.1609, 0, 0.2548], ["Te", "4i", 0.4887, 0, 0.7268], ["S", "4i", 0.214, 0, 0.7155]], "relaxed_in": "r²SCAN+rVV10", "before_relaxation": {"source": "a calculated one from the Alexandria database", "space_group": "C2/m", "cell": {"a": 15.56, "b": 4.353, "c": 5.788, "beta": 99.79}, "sites": [["Bi", "4i", 0.1703, 0, 0.263], ["Te", "4i", 0.4789, 0, 0.74], ["S", "4i", 0.2069, 0, 0.7216]]}}, "values": {"formation_energy_eV_per_atom": -0.277, "energy_above_hull_meV_per_atom": 53, "cohesive_energy_eV_per_atom": 2.99, "band_gap_eV": 0.0, "states_at_fermi_level_per_eV_per_atom": 0.05, "unenhanced_sommerfeld_coefficient_mJ_per_K2_per_mol_of_atoms": 0.11, "density_g_per_cm3": 6.71, "volume_Å3_per_atom": 30.39, "magnetic_order": "none", "formation_energy_with_spin_orbit_eV_per_atom": -0.187, "band_gap_with_spin_orbit_eV": 0.0, "states_at_fermi_level_with_spin_orbit_per_eV_per_atom": 0.07, "dimensions_of_bonding": 3, "is_polar": false, "nearest_neighbours_Å": {"Bi–S": 2.58, "Te–Te": 2.78}, "neighbours": {"Bi": "3 S (1 at 2.58 and 2 at 2.83 Å) and 2 Te at 3.15 Å [BiS₃Te₂ square pyramid]", "Te": "2 Te at 2.78 and 3.12 Å and 2 Bi at 3.15 Å", "S": "3 Bi (1 at 2.58 and 2 at 2.83 Å)"}, "shortest_distances_of_other_pairs_Å": {"Bi–Bi": 3.95}, "lowest_mixture_of_other_formulas": [{"formula": "Bi2S3", "space_group": "Pnma", "share_of_atoms": 0.417, "formation_energy_eV_per_atom": -0.454, "structure_is_from": "the Materials Project"}, {"formula": "Bi2Te2S", "space_group": "R-3m", "share_of_atoms": 0.417, "formation_energy_eV_per_atom": -0.339, "structure_is_from": "the Materials Project"}, {"formula": "Te", "share_of_atoms": 0.167}], "energy_above_that_mixture_meV_per_atom": 53}, "notes_on_the_results": {"notes": ["The states at the Fermi level are averaged over about 0.1 eV. Its bands overlap so little that this average may be what gives it most of them, so they and the Sommerfeld coefficient are only rough.", "Through its 2 Te and 3 S, Bi shares edges with 4 Bi.", "Started from a learned potential's guess instead, DFT relaxes the crystal into another form, which isn't clearly lower.", "Another structure of this formula, one from Alexandria in space group C2/m too but with its atoms arranged differently, lies 7 meV per atom above the crystal.", "No moments survive from a start with parallel spins.", "It has no gap, as the valence and conduction bands overlap, by at least 0.18 eV.", "With spin–orbit coupling it has no gap, as the valence and conduction bands overlap by at least 0.33 eV. Without it there is none, as they overlap by at least 0.18 eV. The two overlaps come from different k-points, so a change in them needn't all be the coupling's.", "Its bands, in r²SCAN+rVV10, touch or overlap only slightly, and that functional can close a real gap."]}, "run_times": {"relaxation_and_ground_state": ["The learned potential PET-MAD, first guess at the structure, which DFT may not use (6 atoms): 15 s on 4 vCPUs (Intel Xeon).", "r²SCAN+rVV10 single point, 6 runs (6 atoms): from 7 s (72 k-points, light settings) to 12 s (200 k-points) on 4 vCPUs (AMD EPYC), summing to 61 s.", "r²SCAN+rVV10 single point (6 atoms, 540 k-points): 6 s on 16 vCPUs (AMD EPYC).", "r²SCAN+rVV10 relaxation, 5 runs (6 atoms): from 7 s (100 k-points, 11 steps) to 26 s (540 k-points, 10 steps) on 16 vCPUs (AMD EPYC), summing to 65 s.", "r²SCAN+rVV10 relaxation (6 atoms, 64 k-points, 7 steps): 12 s on 4 vCPUs (AMD EPYC).", "r²SCAN+rVV10 single point with band energies, 2 runs (6 atoms, 240 k-points): 10 s (bands at 372 k-points) and 22 s (bands at 1,215 k-points) on 16 vCPUs (AMD EPYC).", "r²SCAN+rVV10 single point with band energies (6 atoms, 240 k-points, bands at 10 k-points): 10 s on 4 vCPUs (AMD EPYC).", "r²SCAN+rVV10 single point with density of states (6 atoms, 135 k-points, 1,080-point k-mesh for the density of states): 7 s on 16 vCPUs (AMD EPYC).", "r²SCAN+rVV10+SOC single point with density of states (6 atoms, 135 k-points, 1,080-point k-mesh for the density of states): 83 s on 16 vCPUs (AMD EPYC).", "r²SCAN+rVV10+SOC single point with band energies (6 atoms, 135 k-points, bands at 12 k-points): 10 s on 16 vCPUs (AMD EPYC).", "Together these used 61 vCPU-minutes."]}}